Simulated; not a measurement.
{"material": "amorphous SiO₂/largely crystalline HfO₂ with an oxide layer of 50% Ag and 50% Tl", "family": "dipole layers between amorphous silica and largely crystalline hafnia", "design": {"dopant": "Ag", "codopant": "Tl", "share": 50}, "added_cations_1e14_per_cm2": {"Ag": 3.63, "Tl": 3.63}, "method": "Learned potentials made this structure. NEP89 quenched the two films, and PET-MAD relaxed them, and then, with every mass set to 25 u, melted the middle of the stack at 5000 K, held it at 3200 K for 4.5 ps, cooled it to 1400 K in 9 ps and then to 100 K, and relaxed it. r²SCAN at 500 eV (PAW, Γ point, dipole correction) then relaxed it for up to 12 steps, towards 0.12 eV/Å. Atoms tagged 0 stayed where the potentials put them, and those tagged 2 moved as one body. The undoped stacks' and crystalline oxides' values were calculated beforehand in the DFT code, with the same PAW files. A threshold shift is the vacuum step of a blank, which is the same stack with a layer of HfO₂, less this stack's.", "check_against_measurements": "This method missed its check: for six elements, differences between mean shifts were 0.32 V off, where 0.25 was allowed and predicting no change gives 0.44. That supports a large change's direction, and not its size. The other quantities are unchecked. No measured shift was compared for Ag. No measured shift was compared for Tl.", "limits": "There is no silicon channel, gate metal or fixed charge, and the layer was put at the interface by hand. The potentials have no explicit long-range electrostatics. PET-MAD's energies favour large dipoles more than r²SCAN's do, so it probably exaggerates differences between layers. The slab's free faces can set its gap. The melt's height is fixed by an assumed volume for each oxide, which the added thickness mostly repeats.", "note": "This is one small glass. Its step scatters from glass to glass by 0.6 to 1.2 V, depending on the layer, so only the mean of many is a prediction. A state's shares are as the DFT code divides it among the atoms, and another division would give other shares.", "zero_of_the_shifts": "The blank only adds HfO₂ to HfO₂, which should shift nothing, yet its vacuum step lies 0.26 ± 0.05 V from that of the stack with no layer, for an unknown cause. So the zero of these shifts is unsure by about that much, and those from the blank were mostly more negative than the measured ones.", "threshold_shift_of_all_cells_V": {"mean": -0.949, "standard_error": 0.081, "cells": 123, "mean_from_the_stack_with_no_layer": -0.672}, "r2SCAN": {"vacuum_step_hafnia_less_silica_eV": -1.298, "slab_gap_eV": 2.516, "highest_filled_state_shares": {"O": 0.4, "Si": 0.02, "Hf": 0.01, "Tl": 0.05, "Ag": 0.52}, "lowest_empty_state_shares": {"O": 0.32, "Si": 0.01, "Hf": 0.04, "Tl": 0.14, "Ag": 0.49}, "threshold_shift_V": 0.008, "largest_force_left_eV_per_angstrom": 0.094, "dopants": {"Ag": {"effective_coordination_number": 2.78, "oxygen_bond_angstrom": 2.264, "share_of_its_oxygens_on_Si": 0.22, "share_of_its_oxygens_on_Hf": 0.89}, "Tl": {"effective_coordination_number": 2.55, "oxygen_bond_angstrom": 2.597, "share_of_its_oxygens_on_Si": 0.25, "share_of_its_oxygens_on_Hf": 0.88}}, "Si_O_Si_bridges": 45, "oxygens_on_one_Si": 6, "O_O_bonds": 0}, "structure_from_the_learned_potentials": {"cell_angstrom": [10.5, 10.5, 29.0], "elements": "O Si O Si O O O Si Si Si Si O O O O O O O Si O O O O O O O O Si Si O O O Si Si Si Si O O O O O Si O Si Si O O Si O O O Si Si Si O O Si O O O O O O O O O O Si Si O O Si O O O Hf Hf O O O O Hf Hf O O Hf O O O Hf Hf O Hf O O O O O O Hf Hf Hf O Hf Hf O O O O O O O O O Hf Hf Hf O O O O Hf Hf O O O Hf O O Hf O Hf Hf O Hf O O O O Hf O O O O Tl Ag O Ag O Ag Tl O O Tl Ag Tl", "tags": "000111001000100001110011001000101100001100001110000111111100111110111110122111221122221221111121112222111211111111122221222222111121212122122222111111111111", "positions_angstrom": [[5.39, 8.342, 5.966], [2.246, 3.444, 6.05], [2.34, 6.485, 8.034], [2.249, 8.284, 11.91], [9.034, 5.146, 10.824], [5.636, 0.021, 12.474], [1.194, 2.421, 5.332], [0.856, 8.887, 6.548], [7.871, 4.188, 10.168], [4.861, 2.137, 6.664], [2.404, 6.354, 6.405], [0.125, 1.775, 7.657], [9.749, 9.218, 10.379], [1.341, 10.381, 6.111], [5.27, 7.155, 8.282], [6.27, 3.005, 6.676], [5.158, 4.375, 8.525], [4.292, 2.906, 10.566], [3.63, 1.738, 9.649], [7.812, 3.393, 15.104], [3.773, 2.955, 5.757], [7.704, 4.504, 8.56], [1.956, 5.34, 17.552], [3.858, 5.369, 10.896], [3.962, 6.274, 6.036], [1.108, 8.76, 8.146], [2.366, 8.045, 10.308], [6.443, 4.4, 7.529], [5.823, 9.786, 6.58], [7.312, 9.922, 5.991], [7.627, 0.218, 10.554], [1.628, 7.661, 5.81], [3.996, 3.747, 14.501], [6.774, 2.462, 14.262], [0.986, 2.712, 8.637], [5.941, 8.342, 9.137], [6.418, 5.698, 6.537], [5.719, 9.681, 8.208], [5.402, 3.266, 13.862], [8.892, 8.822, 12.948], [4.353, 1.982, 8.216], [0.433, 1.247, 6.154], [5.031, 0.62, 6.106], [8.786, 10.09, 6.544], [9.909, 9.559, 11.974], [5.255, 8.572, 10.569], [3.485, 9.174, 12.375], [1.553, 7.498, 9.048], [9.752, 8.802, 6.28], [9.444, 0.815, 5.692], [1.853, 4.984, 5.715], [2.68, 5.318, 12.044], [0.091, 5.147, 10.318], [4.658, 9.848, 11.446], [0.929, 9.103, 12.352], [2.091, 2.466, 18.198], [8.218, 1.379, 11.558], [3.962, 0.33, 10.338], [0.121, 3.906, 9.285], [8.699, 10.322, 8.159], [7.544, 8.263, 9.373], [6.408, 4.557, 10.809], [7.52, 1.927, 12.915], [0.339, 6.579, 9.631], [1.982, 1.898, 9.654], [2.088, 3.343, 7.649], [1.234, 4.843, 11.44], [8.404, 9.644, 9.591], [4.914, 4.34, 10.161], [8.3, 2.674, 10.561], [3.071, 4.341, 13.283], [5.295, 6.881, 6.68], [3.898, 4.642, 19.093], [7.812, 0.601, 23.664], [7.484, 9.351, 21.85], [2.196, 5.867, 19.448], [8.55, 9.823, 19.145], [1.129, 7.562, 19.921], [10.253, 0.606, 23.613], [4.956, 9.357, 21.654], [10.347, 9.765, 18.394], [3.342, 3.829, 17.259], [1.122, 4.1, 22.139], [2.561, 4.099, 23.666], [5.003, 7.605, 23.612], [8.958, 5.851, 23.239], [3.542, 10.379, 19.628], [7.812, 4.1, 23.668], [2.235, 2.35, 21.851], [7.517, 2.476, 19.632], [7.456, 7.09, 17.043], [4.56, 2.179, 18.122], [8.448, 4.02, 16.943], [6.602, 0.557, 19.904], [2.562, 0.6, 23.665], [9.005, 5.87, 16.422], [6.867, 5.242, 17.793], [1.343, 0.908, 19.993], [7.484, 2.352, 21.852], [3.707, 5.85, 23.24], [3.708, 9.349, 23.239], [6.372, 4.102, 22.14], [6.395, 4.104, 20.108], [5.56, 5.834, 19.31], [1.591, 9.412, 19.121], [2.234, 9.351, 21.851], [3.702, 7.288, 19.555], [7.686, 10.288, 17.487], [7.199, 8.107, 15.388], [10.159, 2.906, 17.072], [9.001, 3.854, 19.138], [1.199, 4.147, 20.044], [6.29, 1.232, 15.227], [2.389, 6.817, 12.626], [3.316, 1.797, 19.712], [1.121, 0.601, 22.14], [8.958, 2.351, 23.241], [10.253, 4.106, 23.609], [10.207, 2.358, 21.655], [5.514, 7.321, 17.798], [7.813, 7.6, 23.665], [1.122, 7.601, 22.137], [8.958, 9.35, 23.24], [2.562, 7.599, 23.663], [10.206, 9.36, 21.653], [10.206, 5.86, 21.654], [6.072, 0.929, 17.159], [3.166, 2.619, 15.42], [8.45, 7.885, 18.542], [0.149, 2.595, 19.035], [2.234, 5.849, 21.851], [4.92, 8.852, 19.264], [6.372, 7.601, 22.139], [4.987, 9.849, 17.519], [6.371, 0.6, 22.139], [7.182, 2.532, 17.7], [7.485, 5.85, 21.853], [10.253, 7.606, 23.61], [2.317, 9.096, 17.347], [3.707, 2.35, 23.241], [4.957, 2.356, 21.657], [5.002, 4.105, 23.612], [5.003, 0.602, 23.611], [4.956, 5.859, 21.655], [0.396, 2.319, 14.773], [4.211, 8.24, 16.003], [9.154, 1.283, 19.52], [2.871, 0.478, 16.34], [6.323, 7.617, 20.108], [6.172, 9.322, 14.056], [7.464, 6.863, 12.943], [9.656, 0.717, 12.059], [4.206, 4.822, 15.709], [9.086, 9.806, 15.255], [9.136, 6.121, 19.673], [0.836, 7.017, 16.007]]}, "structure_after_r2SCAN": {"cell_angstrom": [10.5, 10.5, 29.0], "elements": "O Si O Si O O O Si Si Si Si O O O O O O O Si O O O O O O O O Si Si O O O Si Si Si Si O O O O O Si O Si Si O O Si O O O Si Si Si O O Si O O O O O O O O O O Si Si O O Si O O O Hf Hf O O O O Hf Hf O O Hf O O O Hf Hf O Hf O O O O O O Hf Hf Hf O Hf Hf O O O O O O O O O Hf Hf Hf O O O O Hf Hf O O O Hf O O Hf O Hf Hf O Hf O O O O Hf O O O O Tl Ag O Ag O Ag Tl O O Tl Ag Tl", "tags": "000111001000100001110011001000101100001100001110000111111100111110111110122111221122221221111121112222111211111111122221222222111121212122122222111111111111", "positions_angstrom": [[5.39, 8.342, 5.966], [2.246, 3.444, 6.05], [2.34, 6.485, 8.034], [2.315, 8.305, 11.871], [9.032, 5.126, 10.823], [5.606, 0.204, 12.365], [1.194, 2.421, 5.332], [0.856, 8.887, 6.548], [7.876, 4.175, 10.149], [4.861, 2.137, 6.664], [2.404, 6.354, 6.405], [0.125, 1.775, 7.657], [9.8, 9.162, 10.307], [1.341, 10.381, 6.111], [5.27, 7.155, 8.282], [6.27, 3.005, 6.676], [5.158, 4.375, 8.525], [4.277, 2.903, 10.56], [3.614, 1.742, 9.637], [7.928, 3.584, 14.806], [3.773, 2.955, 5.757], [7.704, 4.504, 8.56], [2.112, 5.516, 17.214], [3.863, 5.4, 10.791], [3.962, 6.274, 6.036], [1.108, 8.76, 8.146], [2.412, 8.041, 10.276], [6.443, 4.4, 7.529], [5.823, 9.786, 6.58], [7.312, 9.922, 5.991], [7.678, 0.164, 10.537], [1.628, 7.661, 5.81], [4.153, 3.799, 14.265], [6.899, 2.595, 14.033], [0.986, 2.712, 8.637], [5.941, 8.342, 9.137], [6.418, 5.698, 6.537], [5.719, 9.681, 8.208], [5.533, 3.359, 13.554], [8.952, 8.953, 12.868], [4.353, 1.982, 8.216], [0.433, 1.247, 6.154], [5.031, 0.62, 6.106], [8.786, 10.09, 6.544], [9.996, 9.603, 11.871], [5.292, 8.604, 10.578], [3.536, 9.198, 12.364], [1.553, 7.498, 9.048], [9.752, 8.802, 6.28], [9.444, 0.815, 5.692], [1.853, 4.984, 5.715], [2.703, 5.353, 11.947], [0.08, 5.154, 10.3], [4.666, 9.899, 11.402], [0.991, 9.117, 12.292], [2.253, 2.64, 17.892], [8.33, 1.376, 11.421], [3.917, 0.308, 10.276], [0.121, 3.906, 9.285], [8.699, 10.322, 8.159], [7.549, 8.231, 9.339], [6.417, 4.508, 10.805], [7.685, 1.934, 12.781], [0.328, 6.591, 9.622], [1.971, 1.906, 9.656], [2.088, 3.343, 7.649], [1.234, 4.881, 11.412], [8.433, 9.59, 9.562], [4.925, 4.324, 10.149], [8.334, 2.647, 10.405], [3.118, 4.348, 13.133], [5.295, 6.881, 6.68], [4.046, 4.868, 18.785], [7.962, 0.829, 23.33], [7.634, 9.579, 21.517], [2.338, 6.077, 19.096], [8.693, 10.046, 18.883], [1.287, 7.775, 19.594], [10.403, 0.834, 23.279], [5.105, 9.586, 21.32], [10.478, 10.018, 18.08], [3.503, 3.998, 16.986], [1.272, 4.329, 21.805], [2.711, 4.328, 23.332], [5.152, 7.834, 23.279], [9.108, 6.08, 22.905], [3.671, 10.575, 19.291], [7.962, 4.329, 23.334], [2.385, 2.579, 21.518], [7.69, 2.725, 19.314], [7.666, 7.282, 16.769], [4.73, 2.396, 17.898], [8.602, 4.215, 16.62], [6.756, 0.794, 19.567], [2.712, 0.828, 23.332], [9.18, 6.057, 16.083], [7.038, 5.445, 17.483], [1.476, 1.12, 19.681], [7.634, 2.581, 21.518], [3.856, 6.079, 22.906], [3.857, 9.578, 22.905], [6.522, 4.331, 21.807], [6.56, 4.344, 19.786], [5.71, 6.055, 18.982], [1.713, 9.62, 18.781], [2.384, 9.579, 21.517], [3.869, 7.476, 19.22], [7.81, 10.467, 17.219], [7.422, 8.334, 15.151], [10.3, 3.082, 16.743], [9.175, 4.07, 18.814], [1.368, 4.348, 19.71], [6.394, 1.411, 15.027], [2.447, 6.837, 12.578], [3.445, 1.991, 19.426], [1.271, 0.83, 21.806], [9.108, 2.58, 22.907], [10.403, 4.335, 23.276], [10.357, 2.586, 21.321], [5.7, 7.542, 17.469], [7.963, 7.829, 23.331], [1.272, 7.83, 21.804], [9.107, 9.579, 22.906], [2.712, 7.828, 23.33], [10.356, 9.589, 21.32], [10.356, 6.088, 21.32], [6.199, 1.129, 16.947], [3.346, 2.695, 15.205], [8.662, 8.114, 18.229], [0.306, 2.789, 18.699], [2.384, 6.078, 21.517], [5.048, 9.048, 18.926], [6.522, 7.83, 21.806], [5.072, 10.055, 17.187], [6.521, 0.829, 21.805], [7.341, 2.741, 17.393], [7.635, 6.079, 21.519], [10.403, 7.834, 23.276], [2.426, 9.209, 17.036], [3.857, 2.578, 22.907], [5.107, 2.585, 21.323], [5.152, 4.334, 23.278], [5.153, 0.831, 23.278], [5.106, 6.088, 21.322], [0.582, 2.495, 14.446], [4.318, 8.364, 15.714], [9.304, 1.498, 19.208], [2.991, 0.575, 15.99], [6.485, 7.852, 19.776], [6.307, 9.533, 13.897], [7.609, 6.946, 12.954], [9.808, 0.766, 11.854], [4.413, 4.911, 15.425], [9.308, 10.046, 15.141], [9.343, 6.346, 19.329], [0.999, 7.195, 15.638]]}, "run_times": ["melt and quench of 2 cells with the learned potential PET-MAD, 64 runs (156 atoms): 1,989 to 6,281 s each on 4 vCPUs (AMD EPYC, Intel Xeon).", "r²SCAN relaxation, 124 runs (156 atoms): 122 to 889 s each on 16 vCPUs (AMD EPYC, Intel Xeon).", "HSE06 single point, 4 runs (156 atoms): 450 to 810 s each on 16 vCPUs (AMD EPYC, Intel Xeon)."]}